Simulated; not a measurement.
{"material": "amorphous Sr₀.₈Si₀.₂O₁.₂ on 4H-SiC", "family": "amorphous insulators on GaN and silicon carbide", "design": {"channel": "4H-SiC", "host": "Sr", "guest": "Si", "share": 0.2, "nitrogen": 0}, "what": "one periodic stack of amorphous Sr₀.₈Si₀.₂O₁.₂ and 4H-SiC(0001), with two interfaces", "formula": "Sr36C120H24O66Si129", "method": "Quenched from the melt with the learned potential PET-MAD, and partly relaxed in r²SCAN with the channel's inner planes held. The barriers use this stack's line-up, HSE06 edges for the channel, and dielectric-dependent PBE0 edges for the vibrating glass. The channel is two mirrored halves, whose backs are capped with hydrogen and face each other across a gap.", "check_against_measurements": {"summary": "Barriers for holes were compared with 18 photoemission values from three groups, mostly of simple oxides on GaN. A change of insulator within one group's values was 0.63 eV off, against 1.03 eV for predicting no change, but among the metal oxides alone it was hardly better than predicting no change. Barriers for electrons failed the same check (1.6 eV off, no better than no change), and oxynitrides, the interface's own dipole and the other properties are unchecked.", "properties": {"barrier for holes": {"bar": "missed, with an error in a change of 0.63 eV, where 0.5 was allowed and predicting no change gives 1.03", "least_change_taken_as_resolved": "0.65 eV"}}, "failed": {"barrier for electrons": "an error in a change of 1.63 eV, against a bar of 0.50 and 1.60 for predicting no change"}}, "known_limit": "Against 12 measured cases on GaN and SiC, ten of this method's conduction edges were within about 0.8 eV, as often high as low. MgO's was about 3 eV too low, and that of an oxide of Al and Ti 1.5 eV too high. So a change in the barrier for electrons between insulators was no better than predicting none.", "caveats": ["By our own rule, a cell is partly crystallised if its cations' strongest Bragg peak is over half a perfect crystal's. Glassy ones have 0.15 to 0.4 of it, and some lie between.", "The hybrid's gaps of these glasses can miss those of real films by about 2 eV either way. Silica's is 9.9 eV against a measured 8.9 (Afanas'ev and Stesmans, 2000), and MgO's barriers on GaN are 2.3 eV for holes and 0.1 for electrons, against a measured 1.2 and 2.8 (Supardan and colleagues, 2019)."], "quench_ps": 13.8, "partly_crystallised": false, "strongest_bragg_peak_of_the_cations": 0.288, "barriers_ev": {"electrons": 0.406, "holes": 1.544}, "r2scan_gap_at_one_k_point_ev": 1.876, "largest_force_left_ev_angstrom": 0.104, "structure_from_learned_potential": {"lattice_angstrom": [[9.228, 5.328, 0.0], [-9.228, 5.328, 0.0], [0.0, 0.0, 48.948]], "sites_fractional": [["Si", 0.9981, 0.5036, 0.5582], ["Si", 0.1576, 0.8334, 0.5611], ["Si", 0.9959, 0.003, 0.5621], ["Si", 0.1671, 0.3362, 0.5623], ["Si", 0.3309, 0.6709, 0.5617], ["Si", 0.3309, 0.167, 0.5614], ["Si", 0.4988, 0.5003, 0.5524], ["Si", 0.6617, 0.8304, 0.5613], ["Si", 0.498, 0.0019, 0.5626], ["Si", 0.6669, 0.3353, 0.5587], ["Si", 0.8314, 0.6687, 0.5575], ["Si", 0.8341, 0.1714, 0.562], ["C", 0.1651, 0.6691, 0.5472], ["C", 0.3303, 0.9999, 0.5483], ["C", 0.1652, 0.1691, 0.5483], ["C", 0.332, 0.5027, 0.5475], ["C", 0.4979, 0.8351, 0.5481], ["C", 0.4991, 0.3327, 0.5467], ["C", 0.6654, 0.6679, 0.5458], ["C", 0.8289, 0.0009, 0.5483], ["C", 0.6651, 0.1682, 0.548], ["C", 0.831, 0.5013, 0.5455], ["C", 0.995, 0.8364, 0.5468], ["C", 0.0015, 0.3367, 0.5477], ["Si", 0.167, 0.6678, 0.5087], ["Si", 0.3325, 0.9995, 0.5094], ["Si", 0.1656, 0.1665, 0.5094], ["Si", 0.3322, 0.5004, 0.5081], ["Si", 0.4996, 0.8345, 0.5093], ["Si", 0.4996, 0.3321, 0.5076], ["Si", 0.6671, 0.6679, 0.5073], ["Si", 0.8325, 0.0005, 0.5095], ["Si", 0.6664, 0.1662, 0.509], ["Si", 0.8333, 0.5, 0.5075], ["Si", 0.9997, 0.8346, 0.5085], ["Si", 0.0003, 0.3332, 0.5089], ["C", 0.1667, 0.5, 0.4957], ["C", 0.3333, 0.8333, 0.4957], ["C", 0.1667, 1.0, 0.4957], ["C", 0.3333, 0.3333, 0.4957], ["C", 0.5, 0.6667, 0.4957], ["C", 0.5, 0.1667, 0.4957], ["C", 0.6667, 0.5, 0.4957], ["C", 0.8333, 0.8333, 0.4957], ["C", 0.6667, 1.0, 0.4957], ["C", 0.8333, 0.3333, 0.4957], ["C", 0.0, 0.6667, 0.4957], ["C", 0.0, 0.1667, 0.4957], ["Si", 0.1667, 0.5, 0.457], ["Si", 0.3333, 0.8333, 0.457], ["Si", 0.1667, 1.0, 0.457], ["Si", 0.3333, 0.3333, 0.457], ["Si", 0.5, 0.6667, 0.457], ["Si", 0.5, 0.1667, 0.457], ["Si", 0.6667, 0.5, 0.457], ["Si", 0.8333, 0.8333, 0.457], ["Si", 0.6667, 1.0, 0.457], ["Si", 0.8333, 0.3333, 0.457], ["Si", 0.0, 0.6667, 0.457], ["Si", 0.0, 0.1667, 0.457], ["C", 0.1667, 0.6667, 0.4441], ["C", 0.3333, 0.0, 0.4441], ["C", 0.1667, 0.1667, 0.4441], ["C", 0.3333, 0.5, 0.4441], ["C", 0.5, 0.8333, 0.4441], ["C", 0.5, 0.3333, 0.4441], ["C", 0.6667, 0.6667, 0.4441], ["C", 0.8333, 0.0, 0.4441], ["C", 0.6667, 0.1667, 0.4441], ["C", 0.8333, 0.5, 0.4441], ["C", 0.0, 0.8333, 0.4441], ["C", 0.0, 0.3333, 0.4441], ["Si", 0.1667, 0.6667, 0.4055], ["Si", 0.3333, 0.0, 0.4055], ["Si", 0.1667, 0.1667, 0.4055], ["Si", 0.3333, 0.5, 0.4055], ["Si", 0.5, 0.8333, 0.4055], ["Si", 0.5, 0.3333, 0.4055], ["Si", 0.6667, 0.6667, 0.4055], ["Si", 0.8333, 0.0, 0.4055], ["Si", 0.6667, 0.1667, 0.4055], ["Si", 0.8333, 0.5, 0.4055], ["Si", 0.0, 0.8333, 0.4055], ["Si", 0.0, 0.3333, 0.4055], ["C", 1.0, 0.5, 0.3928], ["C", 0.1667, 0.8333, 0.3928], ["C", 0.0, 0.0, 0.3928], ["C", 0.1667, 0.3333, 0.3928], ["C", 0.3333, 0.6667, 0.3928], ["C", 0.3333, 0.1667, 0.3928], ["C", 0.5, 0.5, 0.3928], ["C", 0.6667, 0.8333, 0.3928], ["C", 0.5, 1.0, 0.3928], ["C", 0.6667, 0.3333, 0.3928], ["C", 0.8333, 0.6667, 0.3928], ["C", 0.8333, 0.1667, 0.3928], ["Si", 1.0, 0.5, 0.3541], ["Si", 0.1667, 0.8333, 0.3541], ["Si", 0.0, 0.0, 0.3541], ["Si", 0.1667, 0.3333, 0.3541], ["Si", 0.3333, 0.6667, 0.3541], ["Si", 0.3333, 0.1667, 0.3541], ["Si", 0.5, 0.5, 0.3541], ["Si", 0.6667, 0.8333, 0.3541], ["Si", 0.5, 1.0, 0.3541], ["Si", 0.6667, 0.3333, 0.3541], ["Si", 0.8333, 0.6667, 0.3541], ["Si", 0.8333, 0.1667, 0.3541], ["C", 0.1667, 0.6667, 0.3412], ["C", 0.3333, 0.0, 0.3412], ["C", 0.1667, 0.1667, 0.3412], ["C", 0.3333, 0.5, 0.3412], ["C", 0.5, 0.8333, 0.3412], ["C", 0.5, 0.3333, 0.3412], ["C", 0.6667, 0.6667, 0.3412], ["C", 0.8333, 0.0, 0.3412], ["C", 0.6667, 0.1667, 0.3412], ["C", 0.8333, 0.5, 0.3412], ["C", 0.0, 0.8333, 0.3412], ["C", 0.0, 0.3333, 0.3412], ["H", 0.1667, 0.6667, 0.3194], ["H", 0.3333, 0.0, 0.3194], ["H", 0.1667, 0.1667, 0.3194], ["H", 0.3333, 0.5, 0.3194], ["H", 0.5, 0.8333, 0.3194], ["H", 0.5, 0.3333, 0.3194], ["H", 0.6667, 0.6667, 0.3194], ["H", 0.8333, 0.0, 0.3194], ["H", 0.6667, 0.1667, 0.3194], ["H", 0.8333, 0.5, 0.3194], ["H", 0.0, 0.8333, 0.3194], ["H", 0.0, 0.3333, 0.3194], ["Si", 0.9996, 0.5, 0.0012], ["Si", 0.1661, 0.8334, 0.0008], ["Si", 0.9987, 0.9988, 0.999], ["Si", 0.1653, 0.3362, 0.9984], ["Si", 0.3331, 0.6665, 0.0026], ["Si", 0.3369, 0.1677, 0.9985], ["Si", 0.497, 0.4986, 0.9977], ["Si", 0.6655, 0.8323, 0.0028], ["Si", 0.4998, 0.999, 0.0031], ["Si", 0.6684, 0.3342, 0.9986], ["Si", 0.8371, 0.6674, 0.0012], ["Si", 0.8296, 0.1617, 0.9977], ["C", 0.1664, 0.6668, 0.0134], ["C", 0.332, 0.9993, 0.0128], ["C", 0.1674, 0.1681, 0.0112], ["C", 0.3328, 0.4996, 0.0127], ["C", 0.4992, 0.8321, 0.0151], ["C", 0.5013, 0.3348, 0.0118], ["C", 0.6671, 0.6645, 0.012], ["C", 0.8332, 0.9995, 0.0128], ["C", 0.667, 0.167, 0.0125], ["C", 0.8337, 0.4999, 0.0132], ["C", 0.0012, 0.8345, 0.0133], ["C", 0.9967, 0.3312, 0.0117], ["Si", 0.1664, 0.6666, 0.052], ["Si", 0.3327, 0.0002, 0.0517], ["Si", 0.167, 0.1673, 0.0505], ["Si", 0.3332, 0.4991, 0.0513], ["Si", 0.5, 0.8331, 0.0528], ["Si", 0.5, 0.3337, 0.0507], ["Si", 0.6666, 0.6656, 0.0513], ["Si", 0.8338, 0.0006, 0.0514], ["Si", 0.6674, 0.1674, 0.0513], ["Si", 0.833, 0.4995, 0.0517], ["Si", 0.0003, 0.8339, 0.0517], ["Si", 0.9991, 0.3325, 0.0509], ["C", 0.1667, 0.5, 0.0642], ["C", 0.3333, 0.8333, 0.0642], ["C", 0.1667, 1.0, 0.0642], ["C", 0.3333, 0.3333, 0.0642], ["C", 0.5, 0.6667, 0.0642], ["C", 0.5, 0.1667, 0.0642], ["C", 0.6667, 0.5, 0.0642], ["C", 0.8333, 0.8333, 0.0642], ["C", 0.6667, 1.0, 0.0642], ["C", 0.8333, 0.3333, 0.0642], ["C", 0.0, 0.6667, 0.0642], ["C", 0.0, 0.1667, 0.0642], ["Si", 0.1667, 0.5, 0.1029], ["Si", 0.3333, 0.8333, 0.1029], ["Si", 0.1667, 1.0, 0.1029], ["Si", 0.3333, 0.3333, 0.1029], ["Si", 0.5, 0.6667, 0.1029], ["Si", 0.5, 0.1667, 0.1029], ["Si", 0.6667, 0.5, 0.1029], ["Si", 0.8333, 0.8333, 0.1029], ["Si", 0.6667, 1.0, 0.1029], ["Si", 0.8333, 0.3333, 0.1029], ["Si", 0.0, 0.6667, 0.1029], ["Si", 0.0, 0.1667, 0.1029], ["C", 0.1667, 0.6667, 0.1158], ["C", 0.3333, 0.0, 0.1158], ["C", 0.1667, 0.1667, 0.1158], ["C", 0.3333, 0.5, 0.1158], ["C", 0.5, 0.8333, 0.1158], ["C", 0.5, 0.3333, 0.1158], ["C", 0.6667, 0.6667, 0.1158], ["C", 0.8333, 0.0, 0.1158], ["C", 0.6667, 0.1667, 0.1158], ["C", 0.8333, 0.5, 0.1158], ["C", 0.0, 0.8333, 0.1158], ["C", 0.0, 0.3333, 0.1158], ["Si", 0.1667, 0.6667, 0.1543], ["Si", 0.3333, 0.0, 0.1543], ["Si", 0.1667, 0.1667, 0.1543], ["Si", 0.3333, 0.5, 0.1543], ["Si", 0.5, 0.8333, 0.1543], ["Si", 0.5, 0.3333, 0.1543], ["Si", 0.6667, 0.6667, 0.1543], ["Si", 0.8333, 0.0, 0.1543], ["Si", 0.6667, 0.1667, 0.1543], ["Si", 0.8333, 0.5, 0.1543], ["Si", 0.0, 0.8333, 0.1543], ["Si", 0.0, 0.3333, 0.1543], ["C", 1.0, 0.5, 0.1671], ["C", 0.1667, 0.8333, 0.1671], ["C", 0.0, 0.0, 0.1671], ["C", 0.1667, 0.3333, 0.1671], ["C", 0.3333, 0.6667, 0.1671], ["C", 0.3333, 0.1667, 0.1671], ["C", 0.5, 0.5, 0.1671], ["C", 0.6667, 0.8333, 0.1671], ["C", 0.5, 1.0, 0.1671], ["C", 0.6667, 0.3333, 0.1671], ["C", 0.8333, 0.6667, 0.1671], ["C", 0.8333, 0.1667, 0.1671], ["Si", 1.0, 0.5, 0.2058], ["Si", 0.1667, 0.8333, 0.2058], ["Si", 0.0, 0.0, 0.2058], ["Si", 0.1667, 0.3333, 0.2058], ["Si", 0.3333, 0.6667, 0.2058], ["Si", 0.3333, 0.1667, 0.2058], ["Si", 0.5, 0.5, 0.2058], ["Si", 0.6667, 0.8333, 0.2058], ["Si", 0.5, 1.0, 0.2058], ["Si", 0.6667, 0.3333, 0.2058], ["Si", 0.8333, 0.6667, 0.2058], ["Si", 0.8333, 0.1667, 0.2058], ["C", 0.1667, 0.6667, 0.2186], ["C", 0.3333, 0.0, 0.2186], ["C", 0.1667, 0.1667, 0.2186], ["C", 0.3333, 0.5, 0.2186], ["C", 0.5, 0.8333, 0.2186], ["C", 0.5, 0.3333, 0.2186], ["C", 0.6667, 0.6667, 0.2186], ["C", 0.8333, 0.0, 0.2186], ["C", 0.6667, 0.1667, 0.2186], ["C", 0.8333, 0.5, 0.2186], ["C", 0.0, 0.8333, 0.2186], ["C", 0.0, 0.3333, 0.2186], ["H", 0.1667, 0.6667, 0.2405], ["H", 0.3333, 0.0, 0.2405], ["H", 0.1667, 0.1667, 0.2405], ["H", 0.3333, 0.5, 0.2405], ["H", 0.5, 0.8333, 0.2405], ["H", 0.5, 0.3333, 0.2405], ["H", 0.6667, 0.6667, 0.2405], ["H", 0.8333, 0.0, 0.2405], ["H", 0.6667, 0.1667, 0.2405], ["H", 0.8333, 0.5, 0.2405], ["H", 0.0, 0.8333, 0.2405], ["H", 0.0, 0.3333, 0.2405], ["O", 0.1896, 0.5252, 0.7313], ["O", 0.2678, 0.6843, 0.777], ["Si", 0.1285, 0.5665, 0.7588], ["Sr", 0.7054, 0.9879, 0.625], ["O", 0.655, 0.3225, 0.7083], ["Sr", 0.5853, 0.4188, 0.8131], ["O", 0.1653, 0.3515, 0.9654], ["Sr", 0.2701, 0.9191, 0.7577], ["O", 0.888, 0.8388, 0.7991], ["O", 0.0252, 0.0314, 0.8993], ["Sr", 0.4638, 0.5705, 0.6182], ["Sr", 0.5379, 0.0609, 0.7031], ["O", 0.9107, 0.7431, 0.6978], ["O", 0.842, 0.188, 0.5946], ["O", 0.0132, 0.4162, 0.7744], ["O", 0.8211, 0.1481, 0.9648], ["O", 0.651, 0.7962, 0.5935], ["O", 0.6814, 0.3615, 0.5931], ["O", 0.8165, 0.6455, 0.5915], ["Sr", 0.748, 0.844, 0.6996], ["O", 0.5339, 0.0904, 0.7575], ["O", 0.9915, 0.6506, 0.9217], ["O", 0.2714, 0.9563, 0.8071], ["O", 0.6585, 0.2508, 0.8327], ["O", 0.0068, 0.1565, 0.8529], ["Si", 0.462, 0.7806, 0.6708], ["O", 0.7421, 0.8671, 0.7575], ["Sr", 0.0537, 0.2437, 0.7418], ["Sr", 0.8173, 0.8298, 0.847], ["Sr", 0.2408, 0.4365, 0.855], ["O", 0.0962, 0.3087, 0.9013], ["O", 0.3464, 0.1585, 0.9656], ["O", 0.2061, 0.983, 0.647], ["Si", 0.5687, 0.6012, 0.8799], ["O", 0.9061, 0.0027, 0.6605], ["O", 0.8408, 0.5234, 0.6367], ["O", 0.4992, 0.9361, 0.6572], ["Sr", 0.2938, 0.8282, 0.6247], ["Sr", 0.4906, 0.2575, 0.869], ["Sr", 0.515, 0.1416, 0.9347], ["O", 0.5737, 0.7303, 0.6587], ["Sr", 0.0085, 0.374, 0.6272], ["Sr", 0.7674, 0.3116, 0.7493], ["O", 0.6844, 0.4535, 0.7704], ["Si", 0.8223, 0.9396, 0.7866], ["Si", 0.4966, 0.833, 0.957], ["O", 0.4437, 0.3774, 0.6505], ["O", 0.7002, 0.715, 0.8998], ["Sr", 0.3224, 0.5214, 0.9312], ["Sr", 0.0934, 0.7044, 0.8148], ["Sr", 0.1385, 0.0212, 0.6912], ["Sr", 0.8886, 0.3241, 0.9303], ["Sr", 0.1206, 0.6896, 0.699], ["Sr", 0.1317, 0.8755, 0.8924], ["Sr", 0.5519, 0.9344, 0.8801], ["Sr", 0.5023, 0.1935, 0.6297], ["Sr", 0.8647, 0.5092, 0.8692], ["O", 0.1294, 0.8204, 0.5932], ["Sr", 0.1853, 0.1808, 0.6272], ["O", 0.637, 0.8264, 0.9691], ["Si", 0.0068, 0.6692, 0.954], ["O", 0.2772, 0.9292, 0.7107], ["O", 0.2435, 0.2343, 0.7222], ["O", 0.9967, 0.7653, 0.8542], ["Sr", 0.6701, 0.5133, 0.9327], ["O", 0.97, 0.5088, 0.5918], ["O", 0.5032, 0.0076, 0.5958], ["O", 0.994, 0.0054, 0.595], ["O", 0.391, 0.0256, 0.892], ["Sr", 0.9611, 0.8323, 0.6287], ["O", 0.6494, 0.5561, 0.8562], ["Si", 0.9217, 0.1548, 0.6735], ["O", 0.344, 0.3052, 0.8324], ["O", 0.8614, 0.6691, 0.9669], ["Sr", 0.5253, 0.0301, 0.8043], ["O", 0.1806, 0.3535, 0.5953], ["O", 0.4947, 0.9737, 0.9693], ["O", 0.9633, 0.1056, 0.7843], ["O", 0.9897, 0.9875, 0.9661], ["O", 0.0463, 0.4874, 0.8428], ["O", 0.294, 0.6553, 0.6641], ["O", 0.681, 0.3395, 0.9657], ["O", 0.8181, 0.0965, 0.8953], ["Sr", 0.9004, 0.2631, 0.8185], ["O", 0.455, 0.456, 0.8976], ["Sr", 0.4738, 0.7019, 0.747], ["Sr", 0.4822, 0.3282, 0.7384], ["O", 0.1486, 0.8126, 0.9665], ["O", 0.5067, 0.8354, 0.9249], ["O", 0.7149, 0.9507, 0.8099], ["O", 0.0913, 0.2794, 0.6674], ["O", 0.0436, 0.6544, 0.7501], ["Sr", 0.8039, 0.9213, 0.9309], ["Si", 0.8261, 0.5086, 0.6045], ["Si", 0.9866, 0.1514, 0.8859], ["O", 0.4941, 0.8084, 0.7036], ["O", 0.4908, 0.5043, 0.9647], ["O", 0.3244, 0.6632, 0.5945], ["O", 0.694, 0.3386, 0.9047], ["O", 0.5652, 0.5718, 0.7203], ["Sr", 0.3253, 0.4452, 0.689], ["O", 0.0066, 0.5251, 0.967], ["Sr", 0.1696, 0.1683, 0.9392], ["O", 0.8179, 0.1984, 0.6569], ["Sr", 0.6878, 0.5089, 0.6789], ["Sr", 0.1469, 0.0845, 0.8167], ["Sr", 0.8213, 0.6779, 0.7487], ["O", 0.482, 0.678, 0.8672], ["O", 0.3535, 0.1894, 0.5938], ["O", 0.877, 0.122, 0.7059], ["O", 0.3498, 0.6898, 0.9684]]}, "structure_after_r2scan": {"lattice_angstrom": [[9.228, 5.328, 0.0], [-9.228, 5.328, 0.0], [0.0, 0.0, 48.948]], "sites_fractional": [["Si", 0.999, 0.5029, 0.5578], ["Si", 0.1603, 0.8331, 0.5609], ["Si", 0.9965, 0.0019, 0.5621], ["Si", 0.1674, 0.335, 0.562], ["Si", 0.3318, 0.6702, 0.5613], ["Si", 0.3319, 0.1671, 0.5611], ["Si", 0.4993, 0.4997, 0.551], ["Si", 0.6613, 0.8295, 0.561], ["Si", 0.4996, 0.0017, 0.5623], ["Si", 0.6681, 0.3355, 0.5587], ["Si", 0.8327, 0.668, 0.5576], ["Si", 0.8349, 0.1714, 0.5618], ["C", 0.166, 0.6686, 0.5471], ["C", 0.3316, 0.0002, 0.5483], ["C", 0.1654, 0.168, 0.5482], ["C", 0.3327, 0.5019, 0.5474], ["C", 0.4984, 0.8349, 0.5478], ["C", 0.5001, 0.3326, 0.5465], ["C", 0.6665, 0.6672, 0.5459], ["C", 0.8295, 0.0003, 0.5485], ["C", 0.6661, 0.1685, 0.5479], ["C", 0.8319, 0.5011, 0.5454], ["C", 0.9965, 0.8358, 0.547], ["C", 0.002, 0.3362, 0.5475], ["Si", 0.1673, 0.6678, 0.5087], ["Si", 0.3325, 0.9993, 0.5095], ["Si", 0.1654, 0.1659, 0.5094], ["Si", 0.3322, 0.5002, 0.5079], ["Si", 0.4997, 0.8346, 0.5093], ["Si", 0.4998, 0.3319, 0.5074], ["Si", 0.6675, 0.6679, 0.5072], ["Si", 0.8325, 0.0005, 0.5096], ["Si", 0.6667, 0.1663, 0.5091], ["Si", 0.8335, 0.4999, 0.5076], ["Si", 0.0, 0.8344, 0.5087], ["Si", 0.0003, 0.3329, 0.509], ["C", 0.1667, 0.5, 0.4957], ["C", 0.3333, 0.8333, 0.4957], ["C", 0.1667, 1.0, 0.4957], ["C", 0.3333, 0.3333, 0.4957], ["C", 0.5, 0.6667, 0.4957], ["C", 0.5, 0.1667, 0.4957], ["C", 0.6667, 0.5, 0.4957], ["C", 0.8333, 0.8333, 0.4957], ["C", 0.6667, 1.0, 0.4957], ["C", 0.8333, 0.3333, 0.4957], ["C", 0.0, 0.6667, 0.4957], ["C", 0.0, 0.1667, 0.4957], ["Si", 0.1667, 0.5, 0.457], ["Si", 0.3333, 0.8333, 0.457], ["Si", 0.1667, 1.0, 0.457], ["Si", 0.3333, 0.3333, 0.457], ["Si", 0.5, 0.6667, 0.457], ["Si", 0.5, 0.1667, 0.457], ["Si", 0.6667, 0.5, 0.457], ["Si", 0.8333, 0.8333, 0.457], ["Si", 0.6667, 1.0, 0.457], ["Si", 0.8333, 0.3333, 0.457], ["Si", 0.0, 0.6667, 0.457], ["Si", 0.0, 0.1667, 0.457], ["C", 0.1667, 0.6667, 0.4441], ["C", 0.3333, 0.0, 0.4441], ["C", 0.1667, 0.1667, 0.4441], ["C", 0.3333, 0.5, 0.4441], ["C", 0.5, 0.8333, 0.4441], ["C", 0.5, 0.3333, 0.4441], ["C", 0.6667, 0.6667, 0.4441], ["C", 0.8333, 0.0, 0.4441], ["C", 0.6667, 0.1667, 0.4441], ["C", 0.8333, 0.5, 0.4441], ["C", 0.0, 0.8333, 0.4441], ["C", 0.0, 0.3333, 0.4441], ["Si", 0.1667, 0.6667, 0.4055], ["Si", 0.3333, 0.0, 0.4055], ["Si", 0.1667, 0.1667, 0.4055], ["Si", 0.3333, 0.5, 0.4055], ["Si", 0.5, 0.8333, 0.4055], ["Si", 0.5, 0.3333, 0.4055], ["Si", 0.6667, 0.6667, 0.4055], ["Si", 0.8333, 0.0, 0.4055], ["Si", 0.6667, 0.1667, 0.4055], ["Si", 0.8333, 0.5, 0.4055], ["Si", 0.0, 0.8333, 0.4055], ["Si", 0.0, 0.3333, 0.4055], ["C", 1.0, 0.5, 0.3928], ["C", 0.1667, 0.8333, 0.3928], ["C", 0.0, 0.0, 0.3928], ["C", 0.1667, 0.3333, 0.3928], ["C", 0.3333, 0.6667, 0.3928], ["C", 0.3333, 0.1667, 0.3928], ["C", 0.5, 0.5, 0.3928], ["C", 0.6667, 0.8333, 0.3928], ["C", 0.5, 1.0, 0.3928], ["C", 0.6667, 0.3333, 0.3928], ["C", 0.8333, 0.6667, 0.3928], ["C", 0.8333, 0.1667, 0.3928], ["Si", 1.0, 0.5, 0.3541], ["Si", 0.1667, 0.8333, 0.3541], ["Si", 0.0, 0.0, 0.3541], ["Si", 0.1667, 0.3333, 0.3541], ["Si", 0.3333, 0.6667, 0.3541], ["Si", 0.3333, 0.1667, 0.3541], ["Si", 0.5, 0.5, 0.3541], ["Si", 0.6667, 0.8333, 0.3541], ["Si", 0.5, 1.0, 0.3541], ["Si", 0.6667, 0.3333, 0.3541], ["Si", 0.8333, 0.6667, 0.3541], ["Si", 0.8333, 0.1667, 0.3541], ["C", 0.1667, 0.6667, 0.3412], ["C", 0.3333, 0.0, 0.3412], ["C", 0.1667, 0.1667, 0.3412], ["C", 0.3333, 0.5, 0.3412], ["C", 0.5, 0.8333, 0.3412], ["C", 0.5, 0.3333, 0.3412], ["C", 0.6667, 0.6667, 0.3412], ["C", 0.8333, 0.0, 0.3412], ["C", 0.6667, 0.1667, 0.3412], ["C", 0.8333, 0.5, 0.3412], ["C", 0.0, 0.8333, 0.3412], ["C", 0.0, 0.3333, 0.3412], ["H", 0.1667, 0.6667, 0.3194], ["H", 0.3333, 0.0, 0.3194], ["H", 0.1667, 0.1667, 0.3194], ["H", 0.3333, 0.5, 0.3194], ["H", 0.5, 0.8333, 0.3194], ["H", 0.5, 0.3333, 0.3194], ["H", 0.6667, 0.6667, 0.3194], ["H", 0.8333, 0.0, 0.3194], ["H", 0.6667, 0.1667, 0.3194], ["H", 0.8333, 0.5, 0.3194], ["H", 0.0, 0.8333, 0.3194], ["H", 0.0, 0.3333, 0.3194], ["Si", 0.0003, 0.4988, 0.0015], ["Si", 0.1672, 0.8323, 0.0009], ["Si", 0.9997, 0.9973, 0.999], ["Si", 0.1665, 0.3347, 0.9979], ["Si", 0.3332, 0.6646, 0.0025], ["Si", 0.3394, 0.1664, 0.9983], ["Si", 0.4999, 0.4975, 0.9977], ["Si", 0.6662, 0.8312, 0.0026], ["Si", 0.5002, 0.9974, 0.0029], ["Si", 0.6692, 0.3327, 0.9987], ["Si", 0.8381, 0.6665, 0.0012], ["Si", 0.8298, 0.16, 0.9975], ["C", 0.1674, 0.6658, 0.0136], ["C", 0.3331, 0.9981, 0.0128], ["C", 0.169, 0.167, 0.0109], ["C", 0.3339, 0.4982, 0.0123], ["C", 0.4997, 0.8308, 0.015], ["C", 0.5024, 0.3336, 0.0119], ["C", 0.6684, 0.6641, 0.012], ["C", 0.8338, 0.9982, 0.0127], ["C", 0.6673, 0.1652, 0.0124], ["C", 0.8342, 0.4988, 0.0133], ["C", 0.0021, 0.8335, 0.0134], ["C", 0.9977, 0.3299, 0.0115], ["Si", 0.1666, 0.6664, 0.052], ["Si", 0.3328, 1.0, 0.0516], ["Si", 0.1674, 0.1672, 0.0503], ["Si", 0.3333, 0.4988, 0.0511], ["Si", 0.4999, 0.8329, 0.0527], ["Si", 0.5002, 0.3335, 0.0506], ["Si", 0.667, 0.6655, 0.0513], ["Si", 0.8338, 0.0003, 0.0512], ["Si", 0.6673, 0.1669, 0.0512], ["Si", 0.8329, 0.4993, 0.0516], ["Si", 0.0004, 0.8337, 0.0516], ["Si", 0.9992, 0.3321, 0.0508], ["C", 0.1667, 0.5, 0.0642], ["C", 0.3333, 0.8333, 0.0642], ["C", 0.1667, 1.0, 0.0642], ["C", 0.3333, 0.3333, 0.0642], ["C", 0.5, 0.6667, 0.0642], ["C", 0.5, 0.1667, 0.0642], ["C", 0.6667, 0.5, 0.0642], ["C", 0.8333, 0.8333, 0.0642], ["C", 0.6667, 1.0, 0.0642], ["C", 0.8333, 0.3333, 0.0642], ["C", 0.0, 0.6667, 0.0642], ["C", 0.0, 0.1667, 0.0642], ["Si", 0.1667, 0.5, 0.1029], ["Si", 0.3333, 0.8333, 0.1029], ["Si", 0.1667, 1.0, 0.1029], ["Si", 0.3333, 0.3333, 0.1029], ["Si", 0.5, 0.6667, 0.1029], ["Si", 0.5, 0.1667, 0.1029], ["Si", 0.6667, 0.5, 0.1029], ["Si", 0.8333, 0.8333, 0.1029], ["Si", 0.6667, 1.0, 0.1029], ["Si", 0.8333, 0.3333, 0.1029], ["Si", 0.0, 0.6667, 0.1029], ["Si", 0.0, 0.1667, 0.1029], ["C", 0.1667, 0.6667, 0.1158], ["C", 0.3333, 0.0, 0.1158], ["C", 0.1667, 0.1667, 0.1158], ["C", 0.3333, 0.5, 0.1158], ["C", 0.5, 0.8333, 0.1158], ["C", 0.5, 0.3333, 0.1158], ["C", 0.6667, 0.6667, 0.1158], ["C", 0.8333, 0.0, 0.1158], ["C", 0.6667, 0.1667, 0.1158], ["C", 0.8333, 0.5, 0.1158], ["C", 0.0, 0.8333, 0.1158], ["C", 0.0, 0.3333, 0.1158], ["Si", 0.1667, 0.6667, 0.1543], ["Si", 0.3333, 0.0, 0.1543], ["Si", 0.1667, 0.1667, 0.1543], ["Si", 0.3333, 0.5, 0.1543], ["Si", 0.5, 0.8333, 0.1543], ["Si", 0.5, 0.3333, 0.1543], ["Si", 0.6667, 0.6667, 0.1543], ["Si", 0.8333, 0.0, 0.1543], ["Si", 0.6667, 0.1667, 0.1543], ["Si", 0.8333, 0.5, 0.1543], ["Si", 0.0, 0.8333, 0.1543], ["Si", 0.0, 0.3333, 0.1543], ["C", 1.0, 0.5, 0.1671], ["C", 0.1667, 0.8333, 0.1671], ["C", 0.0, 0.0, 0.1671], ["C", 0.1667, 0.3333, 0.1671], ["C", 0.3333, 0.6667, 0.1671], ["C", 0.3333, 0.1667, 0.1671], ["C", 0.5, 0.5, 0.1671], ["C", 0.6667, 0.8333, 0.1671], ["C", 0.5, 1.0, 0.1671], ["C", 0.6667, 0.3333, 0.1671], ["C", 0.8333, 0.6667, 0.1671], ["C", 0.8333, 0.1667, 0.1671], ["Si", 1.0, 0.5, 0.2058], ["Si", 0.1667, 0.8333, 0.2058], ["Si", 0.0, 0.0, 0.2058], ["Si", 0.1667, 0.3333, 0.2058], ["Si", 0.3333, 0.6667, 0.2058], ["Si", 0.3333, 0.1667, 0.2058], ["Si", 0.5, 0.5, 0.2058], ["Si", 0.6667, 0.8333, 0.2058], ["Si", 0.5, 1.0, 0.2058], ["Si", 0.6667, 0.3333, 0.2058], ["Si", 0.8333, 0.6667, 0.2058], ["Si", 0.8333, 0.1667, 0.2058], ["C", 0.1667, 0.6667, 0.2186], ["C", 0.3333, 0.0, 0.2186], ["C", 0.1667, 0.1667, 0.2186], ["C", 0.3333, 0.5, 0.2186], ["C", 0.5, 0.8333, 0.2186], ["C", 0.5, 0.3333, 0.2186], ["C", 0.6667, 0.6667, 0.2186], ["C", 0.8333, 0.0, 0.2186], ["C", 0.6667, 0.1667, 0.2186], ["C", 0.8333, 0.5, 0.2186], ["C", 0.0, 0.8333, 0.2186], ["C", 0.0, 0.3333, 0.2186], ["H", 0.1667, 0.6667, 0.2405], ["H", 0.3333, 0.0, 0.2405], ["H", 0.1667, 0.1667, 0.2405], ["H", 0.3333, 0.5, 0.2405], ["H", 0.5, 0.8333, 0.2405], ["H", 0.5, 0.3333, 0.2405], ["H", 0.6667, 0.6667, 0.2405], ["H", 0.8333, 0.0, 0.2405], ["H", 0.6667, 0.1667, 0.2405], ["H", 0.8333, 0.5, 0.2405], ["H", 0.0, 0.8333, 0.2405], ["H", 0.0, 0.3333, 0.2405], ["O", 0.2074, 0.5147, 0.73], ["O", 0.2866, 0.6748, 0.7753], ["Si", 0.1472, 0.5572, 0.7574], ["Sr", 0.7199, 0.9875, 0.6245], ["O", 0.6755, 0.3252, 0.7069], ["Sr", 0.6141, 0.4426, 0.8128], ["O", 0.1671, 0.3478, 0.9647], ["Sr", 0.2965, 0.9079, 0.7567], ["O", 0.8845, 0.8285, 0.8028], ["O", 0.0339, 0.0147, 0.8988], ["Sr", 0.4666, 0.5713, 0.6186], ["Sr", 0.5599, 0.0636, 0.7016], ["O", 0.9325, 0.7466, 0.6974], ["O", 0.8445, 0.1887, 0.5944], ["O", 0.0342, 0.4083, 0.7737], ["O", 0.8204, 0.1445, 0.9645], ["O", 0.6491, 0.7925, 0.5931], ["O", 0.6828, 0.3625, 0.5931], ["O", 0.819, 0.6457, 0.5917], ["Sr", 0.7691, 0.8468, 0.6987], ["O", 0.5538, 0.1017, 0.7558], ["O", 0.9971, 0.6476, 0.9222], ["O", 0.2972, 0.9494, 0.806], ["O", 0.6974, 0.2813, 0.8324], ["O", 0.0281, 0.1455, 0.8528], ["Si", 0.4804, 0.7809, 0.6705], ["O", 0.7622, 0.8647, 0.7584], ["Sr", 0.0733, 0.234, 0.7421], ["Sr", 0.8522, 0.8267, 0.8517], ["Sr", 0.2577, 0.4176, 0.8561], ["O", 0.1047, 0.2937, 0.9014], ["O", 0.353, 0.1572, 0.9654], ["O", 0.2283, 0.9916, 0.6458], ["Si", 0.5781, 0.5942, 0.8803], ["O", 0.9299, 0.0076, 0.6599], ["O", 0.8505, 0.5243, 0.6364], ["O", 0.5139, 0.9346, 0.6567], ["Sr", 0.3069, 0.8281, 0.6243], ["Sr", 0.514, 0.2571, 0.8684], ["Sr", 0.5276, 0.141, 0.9344], ["O", 0.5942, 0.7339, 0.6579], ["Sr", 0.012, 0.3747, 0.6267], ["Sr", 0.7935, 0.3198, 0.7475], ["O", 0.7022, 0.4533, 0.7694], ["Si", 0.8375, 0.9381, 0.788], ["Si", 0.4954, 0.829, 0.957], ["O", 0.4547, 0.3793, 0.6504], ["O", 0.7013, 0.7129, 0.9009], ["Sr", 0.34, 0.519, 0.9318], ["Sr", 0.1345, 0.6935, 0.8164], ["Sr", 0.1585, 0.0173, 0.6907], ["Sr", 0.9088, 0.3248, 0.931], ["Sr", 0.1339, 0.6823, 0.698], ["Sr", 0.1537, 0.865, 0.8937], ["Sr", 0.5637, 0.9193, 0.8798], ["Sr", 0.4999, 0.188, 0.6295], ["Sr", 0.8793, 0.4883, 0.8671], ["O", 0.1379, 0.8205, 0.5933], ["Sr", 0.1888, 0.1816, 0.6267], ["O", 0.6369, 0.8245, 0.9689], ["Si", 0.01, 0.6679, 0.9544], ["O", 0.2964, 0.9225, 0.7097], ["O", 0.2635, 0.2305, 0.7208], ["O", 0.0254, 0.7533, 0.8545], ["Sr", 0.6824, 0.5079, 0.9323], ["O", 0.9713, 0.5074, 0.5914], ["O", 0.5067, 0.0064, 0.5954], ["O", 0.9946, 0.0028, 0.5951], ["O", 0.4115, 0.023, 0.8902], ["Sr", 0.9773, 0.8332, 0.6282], ["O", 0.6697, 0.557, 0.8579], ["Si", 0.94, 0.1566, 0.6733], ["O", 0.3698, 0.2967, 0.8314], ["O", 0.8642, 0.6684, 0.9669], ["Sr", 0.5558, 0.0604, 0.8034], ["O", 0.1815, 0.3522, 0.5949], ["O", 0.4935, 0.97, 0.969], ["O", 0.9907, 0.0957, 0.7848], ["O", 0.9924, 0.986, 0.9662], ["O", 0.074, 0.4759, 0.8429], ["O", 0.3132, 0.6544, 0.6636], ["O", 0.6829, 0.3369, 0.9658], ["O", 0.8282, 0.0811, 0.8935], ["Sr", 0.9273, 0.2562, 0.8175], ["O", 0.4671, 0.445, 0.8974], ["Sr", 0.4975, 0.6997, 0.7464], ["Sr", 0.5018, 0.3227, 0.7376], ["O", 0.1512, 0.8118, 0.9666], ["O", 0.5033, 0.8268, 0.9249], ["O", 0.7337, 0.9729, 0.8082], ["O", 0.1057, 0.2868, 0.6666], ["O", 0.0596, 0.6419, 0.7483], ["Sr", 0.8096, 0.9164, 0.9319], ["Si", 0.8289, 0.5083, 0.6043], ["Si", 0.9983, 0.1376, 0.8856], ["O", 0.515, 0.8089, 0.7033], ["O", 0.5001, 0.5029, 0.9646], ["O", 0.3257, 0.6598, 0.594], ["O", 0.7137, 0.3342, 0.9047], ["O", 0.5887, 0.5728, 0.7198], ["Sr", 0.3371, 0.4423, 0.6892], ["O", 0.008, 0.5236, 0.9674], ["Sr", 0.1746, 0.1616, 0.9393], ["O", 0.8298, 0.1941, 0.6574], ["Sr", 0.6989, 0.5107, 0.6779], ["Sr", 0.168, 0.0721, 0.8171], ["Sr", 0.8398, 0.6772, 0.7478], ["O", 0.4842, 0.6614, 0.8669], ["O", 0.3572, 0.1931, 0.5933], ["O", 0.8987, 0.1215, 0.7058], ["O", 0.3494, 0.6852, 0.9681]]}, "definitions": "The barrier for holes is the channel's valence edge less the insulator's, and that for electrons is the insulator's conduction edge less the channel's. By our own rule, the glass's valence edge passes over one filled level for every 20 anions, which in oxides usually puts it 0.2 to 0.7 eV under the highest, and with nitrogen can put it further. Its conduction edge passes over up to as many empty levels that are spread over fewer than ten atoms.", "run_times": ["r²SCAN and HSE06 on the channel's crystal (8 atoms): 8 s on 16 vCPUs (Intel Xeon).", "melt, quench and vibrations of the glass with PET-MAD, 6 runs (99 atoms): 1,245 to 2,985 s each on 4 vCPUs (AMD EPYC).", "r²SCAN relaxation of the glass in the DFT code, 6 runs (99 atoms): 154 to 745 s each on 16 vCPUs (AMD EPYC, Intel Xeon).", "levels of the glass in the DFT code, once with HSE06 and twice with dielectric-dependent PBE0, 6 runs (99 atoms): 181 to 401 s each on 16 vCPUs (AMD EPYC, Intel Xeon).", "melt and quench of the insulator on the channel with PET-MAD, 10 runs (279 atoms): 828 to 8,291 s each on 16 vCPUs (AMD EPYC, Intel Xeon).", "r²SCAN relaxation of the stack in the DFT code, 10 runs (375 atoms): 219 to 902 s each on 16 vCPUs (AMD EPYC, Intel Xeon)."]}